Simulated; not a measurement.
{"fragment": "Al(CH3)3", "formula": "AlC3H9", "covered_by": "acac*, 4 in the cell, or 2.3 a nm²", "abbreviations": {"acac": "acetylacetonate, C5H7O2"}, "face": "Mo(110)", "about": "Part of a network of reactions for the thermal atomic layer deposition of Mo on itself. The slab was cut from the crystal at rev-vdW-DF2's lattice (a = 3.149 Å), and is 6.7 Å thick, with its lowest 50% of atoms held. In rev-vdW-DF2's tests of this slab with Cl, CO and an adatom, a finer k-mesh than the energies' moved an energy of adsorption by up to 0.03 eV (1.5%), a wider cell (where the site was the same) by 0.02 eV (0.8%), and more held layers by 0.02 eV (0.9%), where the percentages are of those energies' mean size. ", "method": "Plane-wave PAW DFT in our DFT code. rev-vdW-DF2 made the structures and vibrations, from starts that learned potentials proposed, and r²SCAN+rVV10, optB88-vdW and RPBE are single points on those structures. optB88-vdW is close kin to rev-vdW-DF2, so their agreement shows little. RPBE has no dispersion, so it binds large fragments too weakly, to the slab and to each other. A star marks what is adsorbed. Energies are electronic, with no zero-point energy unless they say so. PET-MAD ran with D3 dispersion. The slab is Mo100, with its lowest 50 atoms held, in a cell of 1.75 nm² by 27.5 Å, with a dipole correction. Its k-mesh is 2×2 shifted for structures and 3×3 for energies, which are extrapolated from a Gaussian smearing of 0.2 eV. Each energy had a search for lower electronic states. rev-vdW-DF2's also tested for a magnet, and the other methods have spin only where it found one. In a bond or a structure the slab's atoms are marked (s) and the layer's (l), and z is from the slab's highest atom under the layer alone. Atoms count as bonded within 1.22 times the sum of their covalent radii plus 0.1 Å, and hollows of different stacking aren't told apart. Wavenumbers are with the slab held still, so by the reduced mass the stretch of a bond to one of its atoms is too low, by up to about half where that atom is much the lighter. The layer is held still too, so the stretch of a heavy atom's bond to one of its light atoms can be several times too low. The layer's copies are spectators, and whatever the equation names is added to them. Every structure has that same count, which stay whole on the slab but are arranged anew, and its energy is taken against the layer alone, as its own search arranged it, which needn't be the lowest way. What is added can squeeze the spectators into the rest of a small cell, which can cost more than on a wide face at this coverage. Only a metal atom that is added, bare or in a complex, may bond to spectators, and not if one of its ligands is their like. Any other bond to one counts as another species, and so as another step. Whether such a layer would form, or last at a process's temperature, isn't tested here.", "the_layer_alone_in_rev-vdW-DF2": {"copies_by_their_bonds": {"C to 1 Mo (×2); C to 2 Mo; O to 2 Mo (×2)": 3, "C to 2 Mo (×3); O to 2 Mo; O to 3 Mo": 1}}, "known_errors": ["Against 9 binding energies of H, O and small molecules on Ru, Rh and Ir, derived from measurements, the mean absolute error was 0.33 eV (29% of the mean size) in rev-vdW-DF2, 0.49 (43%) in r²SCAN+rVV10, 0.33 (29%) in optB88-vdW and 0.29 (25%) in RPBE. In rev-vdW-DF2, all of them were too strong. RPBE's error is mostly that of NH₃ and two alkanes, which it binds too weakly or not at all. In rev-vdW-DF2, 7 differences between them of over 0.2 eV (0.61 on average) were 25% off, and 100% had the right sign. So rev-vdW-DF2 missed our pass mark (0.2 eV and 25%, with differences under 50% off and 85% right in sign). Trends between faces are barely tested. No measured case had a halogen, a precursor or a large ligand, or was on Mo or a compound.", "In all 26 whole reactions that were checked against tabulated enthalpies (of metal halides, carbonyls and RuO₄), all four methods put the way from the gaseous precursor to the film too far uphill, by a mean 1.6 to 1.9 eV a molecule (47% to 57% of the mean size). Their spread doesn't show this error, and how it's shared among the steps is unknown.", "That check is of clean faces. Among spectators only two values were checked, water's binding among O on Ru and CO's barrier to burning among O on Rh (with 0.44 of a layer, against the measured 0.5), and the mean absolute error was 0.18 eV (20% of the mean size) in rev-vdW-DF2, 0.33 (37%) in r²SCAN+rVV10, 0.18 (21%) in optB88-vdW and 0.27 (30%) in RPBE. These are too few for a pass.", "A lower arrangement may exist. A fragment that is no step's reactant has seldom had such a start.", "Of 161 random states and tops on covered faces, a search twice as long from another seed found one lower by over 0.1 eV for 29 (18%), by 1.12 eV at most, and only a higher one for 25. It found one for 1 of the 2 that had none.", "In 14 random cases with no spin in the narrower cells, VASP's r²SCAN+rVV10 gave the saddles' heights over their two ends within 0.008 eV of this program's on average (1.0% of their mean size), and 0.04 eV at worst."], "search": "The learned potential PET-MAD relaxed 56 starts, and then 48 changes to the lowest. The starts brought the free molecule down onto the layer or into a hole in it, or took its poses from the clean face, so a lower form may lie behind a barrier. Some were set aside, as it broke up (3 starts). Another learned potential relaxed the lowest again. DFT relaxed 5 of the proposed structures.", "reaction": "Al(CH3)3(g) → Al(CH3)3*", "its_energy_eV": {"covered": {"rev-vdW-DF2": -1.1, "r²SCAN+rVV10": -1.53, "optB88-vdW": -0.93, "RPBE": 0.76, "range": "2.29 eV, 212% of their mean size (0.60 eV without RPBE)", "signs": "differ, but only by RPBE's"}, "clean": {"rev-vdW-DF2": -1.86, "r²SCAN+rVV10": -2.17, "optB88-vdW": -1.77, "RPBE": -0.57}}, "rise_from_the_clean_face_eV": {"rev-vdW-DF2": 0.75, "r²SCAN+rVV10": 0.63, "optB88-vdW": 0.84, "RPBE": 1.33, "range": "0.70 eV, 79% of their mean size (0.21 eV without RPBE)", "signs": "agree"}, "entrance": "PET-MAD pressed the molecule through the layer onto the slab and lifted it off in several ways, and DFT relaxed only the highest point of the lowest one or two, with the height of its centre held and springs that keep its bonds from stretching far, which can raise it. A point whose layer then moved by over 0.8 Å is passed over, so the easiest way in may be lower. It lay 5.5 Å from the slab, and at -0.19 eV against the free molecule in rev-vdW-DF2. So no clear barrier over the gas was seen, but the potential may hide one further in. The layer moved by up to 0.4 Å in that relaxation, so a point further in may lie higher.", "in_rev-vdW-DF2": {"bonded": "Al to 3 Mo; C to 1 Mo (×2); H to 1 Mo", "bonded_on_the_clean_face": "Al to 3 Mo; C to 1 Mo (×3)", "bonds_to_the_slab_Å": {"Al1–Mo(s)": [2.77, 2.81, 2.85], "C6–Mo(s)": [2.47], "C10–Mo(s)": [2.38], "H12–Mo(s)": [2.11]}, "own_bonds_Å": {"Al1–C2": 2.0, "Al1–C6": 2.08, "Al1–C10": 2.09}, "bader_charge_e": -0.33, "bader_charges_e": {"Al1": 1.8, "C2": -0.65, "C6": -0.71, "C10": -0.69}, "work_function_eV": {"the_layer_alone": 3.74, "with_it": 3.72}, "wavenumbers_cm-1": "96 124 146 166 174 184 201 232 266 283 296 325 464 485 540 583 610 620 654 667 686 1158 1186 1225 1273 1316 1380 1393 1408 1416 2537 2715 2913 2917 2941 2987 3000 3024 3028", "to_the_nearest_spectators_Å": ["H8–H(l) 1.98", "H4–H(l) 2.10", "H7–H(l) 2.35"], "structure_Å": "Al1 0.00 0.00 2.20; C2 -0.07 -0.85 4.00; H3 0.68 -1.63 4.20; H4 -1.06 -1.27 4.23; H5 0.11 -0.03 4.72; C6 1.51 1.40 2.47; H7 0.96 2.21 2.99; H8 2.27 1.95 1.85; H9 2.11 0.86 3.20; C10 -1.73 1.16 2.39; H11 -2.39 0.47 2.93; H12 -2.42 1.77 1.74; H13 -1.33 1.91 3.10; Mo(s) -0.52 -1.51 -0.16; Mo(s) -1.43 1.06 0.03; Mo(s) 1.37 1.05 0.03; H(l) 3.57 3.06 2.84; H(l) -0.98 -3.17 3.35; H(l) -0.38 3.85 1.98"}, "notes": ["Some of the clean face's values are from a cell of another width."], "doubts": ["Some of these results are doubtful; see the notes after them."], "notes_on_the_results": {"doubts": ["In rev-vdW-DF2 3 of 5 starts of Al(CH3)3* on the clean face didn't stay as they were. The lowest of those became Al(CH3)* + 2 CH3*, 1.31 eV below the given state, which may be short-lived."]}, "run_times": ["a search for a fragment's layers with the learned potential PET-MAD (212 atoms): 4,289 s on 16 vCPUs (AMD EPYC).", "anneals by molecular dynamics, and relaxations with a learned potential, and not DFT (156 atoms): 136 s on one shared H100.", "relaxations with a learned potential, and not DFT, 2 runs (156 to 169 atoms): 2 to 3 s each on one shared H100.", "rev-vdW-DF2 relaxation of a slab in our DFT code, 9 runs (156 to 169 atoms): 459 to 2,151 s each on 16 vCPUs (AMD EPYC, Intel Xeon).", "a run of our DFT code that needed more memory, 4 runs (156 to 169 atoms): 165 to 368 s each on 16 vCPUs (AMD EPYC, Intel Xeon).", "rev-vdW-DF2 single point on a slab in our DFT code, with a search for lower electronic states, 4 runs (156 to 169 atoms): 283 to 485 s each on 32 vCPUs (AMD EPYC).", "a search for a fragment's poses with the learned potential PET-MAD (113 atoms): 751 s on 16 vCPUs (AMD EPYC).", "a search for a fragment's poses among spectators with the learned potential PET-MAD (169 atoms): 2,626 s on 16 vCPUs (AMD EPYC).", "r²SCAN+rVV10 single point on a slab in our DFT code, with a search for lower electronic states, 4 runs (156 to 169 atoms): 410 to 2,027 s each on 16 vCPUs (AMD EPYC, Intel Xeon).", "optB88-vdW single point on a slab in our DFT code, with a search for lower electronic states, 4 runs (156 to 169 atoms): 144 to 237 s each on 16 vCPUs (AMD EPYC, Intel Xeon).", "RPBE single point on a slab in our DFT code, with a search for lower electronic states, 4 runs (156 to 169 atoms): 124 to 579 s each on 16 vCPUs (AMD EPYC, Intel Xeon).", "rev-vdW-DF2 single point on a slab in our DFT code, with a search for lower electronic states, 2 runs (156 atoms): 88 to 186 s each on 16 vCPUs (AMD EPYC, Intel Xeon).", "rev-vdW-DF2 force constants of an adsorbate by finite differences in our DFT code, 3 runs (169 atoms): 1,037 to 4,664 s each on 16 vCPUs (AMD EPYC, Intel Xeon).", "rev-vdW-DF2 relaxation with a molecule's height held in our DFT code, with the learned potential PET-MAD choosing the steps, 2 runs (169 atoms): 596 to 629 s each on 16 vCPUs (AMD EPYC)."]}